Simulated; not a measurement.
{"formula": "Bi2Ge3S6", "space_group": "C2/m", "property": "orbital make-up of the electronic states", "method": {"name": "r²SCAN, with Löwdin's projections of the states", "program": "our DFT code", "known_error": "In our tests on 61 crystals, our DFT code and VASP agreed within 0.05 eV on a centre and 1 point on a share nine times in ten, but another choice of orbitals often changes a share by 10 to 60% of itself, and typically moves a centre by 0.1 eV, or by 0.3 for an early metal's d and 0.7 for a metal's p."}, "notes": ["Our DFT code projects the states on free atoms' orbitals, made orthogonal by Löwdin's method, and our own script averages over energy, so counts and shares are approximate.", "A shell's centre is the mean energy of the middle 80% of its filled states, over all its element's atoms, and its marks are the means around their 10% and 90% points. Its count includes its share of the bonds, so a formally empty shell has one too.", "Energies are from the valence-band top, and states are counted down to −17 eV. A shell may have gaps between its marks, so its centre is a mean and needn't be a level. Weight in a distant band can pull a mark far out, and the centre too.", "The shares of the highest filled and the lowest empty state are means over any states that are degenerate with them. Those within 0.3 eV can differ, since a flatter band nearby can outweigh that state.", "The rest of the states lies in shells that aren't named, such as most elements' outer s, or in no orbital, as between the atoms.", "These states are calculated without spin–orbit coupling, which would split Bi 6p, and could mix or swap the make-up of the band edges.", "The remaining notes are on the crystal's structure and ground state.", "The ground state's two gaps alone don't show whether spin–orbit coupling has inverted the bands.", "Without spin–orbit coupling, the gap in r²SCAN of a compound of Pb, Bi or Po can be far wider than the real one, as it is in PbTe and Bi₂Te₃.", "With spin–orbit coupling a gap in r²SCAN is usually too narrow, unless the bands are inverted, so it needn't be nearer the real one than the gap without."], "structure": {"cell": {"a": 13.635, "b": 3.889, "c": 20.091, "beta": 91.48}, "sites": [["Bi", "4i", 0.1112, 0, 0.3773], ["Bi", "4i", 0.3577, 0, 0.0502], ["Ge", "4i", 0.0734, 0, 0.1273], ["Ge", "4i", 0.2113, 0, 0.7411], ["Ge", "4i", 0.3851, 0, 0.4411], ["S", "2a", 0, 0, 0], ["S", "2c", 0, 0, 0.5], ["S", "4i", 0.1702, 0, 0.2505], ["S", "4i", 0.2244, 0, 0.6186], ["S", "4i", 0.2635, 0, 0.9087], ["S", "4i", 0.4813, 0, 0.343], ["S", "4i", 0.4697, 0, 0.1617]], "relaxed_in": "r²SCAN", "starting_structure": "a guess, made by putting other elements into another crystal's structure, and relaxing or resizing it with learned potentials"}, "values": {"filled_shells": {"Bi 6s": {"electrons_per_atom": 1.9, "centre_eV": -10.74, "lower_mark_eV": -14.6, "upper_mark_eV": -3.5}, "Bi 6p": {"electrons_per_atom": 2.2, "centre_eV": null, "lower_mark_eV": null, "upper_mark_eV": -2.3}, "Ge 4s": {"electrons_per_atom": 1.9, "centre_eV": -6.92, "lower_mark_eV": -11.4, "upper_mark_eV": -1.1}, "Ge 4p": {"electrons_per_atom": 1.8, "centre_eV": null, "lower_mark_eV": null, "upper_mark_eV": -1.6}, "S 3p": {"electrons_per_atom": 4.6, "centre_eV": -3.25, "lower_mark_eV": -6.6, "upper_mark_eV": -1.2}}, "shares_within_0.3_eV_of_the_valence_band_top_percent": {"S 3p": 63, "Ge 4s": 22, "Bi 6p": 5, "Ge 4p": 4, "Bi 6s": 2, "the rest": 4}, "shares_within_0.3_eV_of_the_conduction_band_bottom_percent": {"Bi 6p": 35, "Ge 4p": 24, "S 3p": 21, "Ge 4s": 4, "Bi 6s": 2, "the rest": 14}, "shares_of_the_highest_filled_state_percent": {"S 3p": 66, "Ge 4s": 27, "Bi 6s": 2, "Ge 4p": 1, "Bi 6p": 1, "the rest": 4}, "shares_of_the_lowest_empty_state_percent": {"Bi 6p": 46, "Ge 4p": 26, "S 3p": 5, "Bi 6s": 1, "Ge 4s": 1, "the rest": 22}}, "ground_state": {"method": "r²SCAN", "program": "our DFT code", "energy_above_hull_meV_per_atom": 99, "magnetic_order": "none"}, "notes_on_the_results": {"notes": ["Part of Bi 6p lies far down, among the s bands, which pull its lower mark down to −13.0 eV, and can pull its centre too, which comes out at −5.05 eV, so neither is given as a value.", "Part of Ge 4p lies far down, among the s bands, which pull its lower mark down to −13.3 eV, and can pull its centre too, which comes out at −4.63 eV, so neither is given as a value."]}, "run_times": {"this_property": ["Our DFT code, r²SCAN single point with density of states (22 atoms, 192 k-points, 675-point k-mesh for the density of states): 95 s on 16 vCPUs (AMD EPYC)."]}}